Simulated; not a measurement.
{"formula": "TlAg2MoCl8", "space_group": "P-1", "property": "refractive index and optical absorption", "method": {"name": "r²SCAN+U+rVV10 by independent particles, moved to HSE06's gap, without excitons, local fields, phonons or spin–orbit coupling", "program": "dft", "known_error": "We have no test on magnets, and in our tests on 54 other crystals with direct gaps over 1.2 eV, it missed the refractive index measured below the gap by 3% on average."}, "notes": ["Spin–orbit coupling, which is left out, may change the gap and this spectrum.", "The onsets share the error of HSE06's gap. In our one test on a magnet of a 4d or 5d metal HSE06's gap was about 2 eV wider than the measured one, and in 44 magnetic insulators of 3d metals it missed by 0.7 eV on average.", "The remaining notes are on the crystal's structure and ground state.", "r²SCAN+U+rVV10 can choose the wrong magnetic order, or give one to a crystal that really has none."], "caution": "The crystal's structure or ground state is in some doubt; see the notes after the results.", "values": {"refractive_index_at_long_wavelengths": 2.04, "electronic_permittivity": 4.14, "refractive_index_at_589_nm": 2.16, "refractive_index_at_589_nm_by_polarisation": {"at 18° from b": 2.07, "at 5° from c": 2.17, "nearly perpendicular to the bc plane": 2.22}, "birefringence_at_long_wavelengths": 0.129, "birefringence_at_589_nm": 0.151, "abbe_number": null, "onset_of_direct_absorption_at_1_per_μm_eV": 1.9, "onset_above_band_gap_eV": 0.14, "onset_of_direct_absorption_at_10_per_μm_eV": 3.14, "direct_absorption_at_589_nm_per_μm": 1.0, "efficiency_of_an_ideal_solar_cell_0.5_μm_thick_by_direct_absorption_percent": 16.4}, "structure": {"cell": {"a": 6.783, "b": 6.128, "c": 7.682, "alpha": 71.43, "beta": 89.88, "gamma": 78.53}, "sites": [["Tl", "1a", 0, 0, 0], ["Ag", "2i", 0.4974, 0.0093, 0.2555], ["Mo", "1b", 0, 0, 0.5], ["Cl", "2i", 0.0978, 0.2559, 0.2041], ["Cl", "2i", 0.1044, 0.2468, 0.6695], ["Cl", "2i", 0.3418, 0.7524, 0.5594], ["Cl", "2i", 0.353, 0.7575, 0.0636]], "relaxed_in": "r²SCAN+U+rVV10 (U = 2.7 eV on Mo)", "starting_structure": "a calculated one from the Alexandria database"}, "ground_state": {"method": "r²SCAN+U+rVV10", "program": "dft", "energy_above_hull_meV_per_atom": 18, "magnetic_order": "antiferromagnetic"}, "notes_on_the_results": {"notes": ["Every transition is moved up by 0.68 eV, which makes the least direct gap 1.81 eV, as in HSE06. The band gap in HSE06 is 1.75 eV, and without phonons nothing is absorbed between the two.", "The transition across r²SCAN+U+rVV10's least direct gap is forbidden or nearly so: its Kane energy 2|p|²/m is under 0.01 eV. The first transition at that point whose mean Kane energy is 1 eV or more lies 2.02 eV higher.", "Some polarisation reaches 1 per μm at 1.87 eV, and at 2.14 eV all of them do, a spread of 0.27 eV. The first polarisation lies at 3° from c and the last at 10° from c, 9° apart. In between, the strongest absorption falls back to 0.83 per μm, at 2.04 eV.", "Up to 9 eV, the mean ε₂, smoothed by 0.1 eV, has 5 peaks, of which the lowest in energy and the most prominent are 2.0 at 3.5 eV, 3.9 at 6.4 eV, 3.9 at 7.4 eV and 4.5 at 8.6 eV.", "Light of 589 nm lies above the direct gap, so the index there is the real part of a complex one, which we haven't tested and which can change fast with the wavelength. The mean index doesn't rise from 656 nm to 486, where it is 2.16 and 2.15, so it has no Abbe number.", "Sunlight (AM1.5G) offers 20.9 mA/cm² above the band gap of 1.75 eV, of which a film 500 nm thick on a mirror, with no reflection at its front, absorbs 12.4 by direct transitions. With only the radiative loss of a perfect absorber with that gap, a film's efficiency would be 16.4%.", "In a magnet one shift for all transitions is crude, and those within an ion's own shell, which colour many such crystals, are missing. Local fields would lower the index and the absorption most for light polarised perpendicular to its layers. In our tests on four layered semiconductors, that index less the one within the layers was 0.2 to 0.6 too high, so a large birefringence may be half the real one, and a small one many times too small or of the wrong sign. With Tl, spin–orbit coupling could lower the edge by anything from almost nothing to about 1.2 eV, and no value from this spectrum is corrected for that. If p, d or f levels of Tl form a band edge, spin–orbit coupling mixes them, which can brighten a weak or forbidden transition, though not one that parity forbids, and can shrink the spread between polarisations.", "The remaining notes are on the crystal's structure and ground state.", "The crystal's relaxation moved far from the starting structure.", "The gap in r²SCAN+U+rVV10 may be too narrow, but a U on Mo or W can also open a gap in a crystal that is really a metal."]}, "run_times": {"this_property": ["HSE06 single point with band energies (24 atoms, 12 k-points, bands at 4 k-points, spin-polarised): 71 s on 32 vCPUs (Intel Xeon).", "r²SCAN+U+rVV10 single point with independent-particle optics (24 atoms, 72 k-points, 36-point k-mesh for the optics, 239 bands, k·p interpolation between the k-points, spin-polarised): 4.3 min on 16 vCPUs (Intel Xeon).", "r²SCAN+U+rVV10 single point with independent-particle optics (24 atoms, 72 k-points, 1 k-point for the optics, 46 empty bands, spin-polarised): 3.2 min on 16 vCPUs (Intel Xeon).", "Together these used 2.6 vCPU-hours."]}}